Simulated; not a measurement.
{"formula": "Zr6IrN4", "space_group": "Cmcm", "property": "Bader charges", "method": {"name": "r²SCAN, with Bader's analysis of the density", "program": "our DFT code", "known_error": "In our tests on over 100 crystals, our DFT code's and VASP's mean charges of an element differed by 0.01 e in the median, and by about 0.3 e at most, in perchlorates, where our DFT code's match a calculation with all the electrons."}, "notes": ["Sites are numbered by element in the order of the structure's list, and are given only where an element's atoms differ by 0.05 e or more.", "A Bader charge is not an oxidation state: in a salt it's usually smaller, and in an alloy it also counts how the atoms share the space.", "Our own script averages the atoms' charges, and gives any maximum of the density on a bond between two like atoms of a non-metal or metalloid to those atoms.", "Electrons between the atoms, as in an electride, count as an atom's unless the density has a maximum there.", "The values leave out spin–orbit coupling."], "structure": {"cell": {"a": 3.296, "b": 11.065, "c": 17.258}, "sites": [["Zr", "4a", 0, 0, 0], ["Zr", "4c", 0, 0.1526, 0.25], ["Zr", "8f", 0, 0.2752, 0.5795], ["Zr", "8f", 0, 0.4596, 0.1514], ["Ir", "4c", 0, 0.8381, 0.25], ["N", "8f", 0, 0.0953, 0.1197], ["N", "8f", 0, 0.3625, 0.0389]], "relaxed_in": "r²SCAN", "starting_structure": "a calculated one from the Alexandria database"}, "values": {"mean_charges_e": {"Zr": 1.74, "Ir": -2.6, "N": -1.96}, "charges_of_unlike_sites_e": {"Zr1": 1.89, "Zr2": 1.29, "Zr3": 1.92, "Zr4": 1.71}, "mean_basin_volumes_Å3": {"Zr": 13.0, "Ir": 27.8, "N": 12.9}}, "ground_state": {"method": "r²SCAN", "program": "our DFT code", "energy_above_hull_meV_per_atom": 18, "magnetic_order": "none"}, "run_times": {"this_property": ["Our DFT code, r²SCAN single point with Bader charges (22 atoms, 300 k-points): 17 s on 16 vCPUs (AMD EPYC)."]}}